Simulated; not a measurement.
{"title": "HF breaking the Ge–Ge back bond of (*Ge)₂GeF₂, on Si₀.₅Ge₀.₅(100)-(2×1), with one F on each dimer atom (after 1 F₂)", "sort": "cleavage of a back bond", "process": "chemical etching, by neutral molecules or atoms in a vacuum, with no ions, light or solvent", "equation": "(*Ge)₂GeF₂ + HF(g) → (*Ge)GeF₃ + *GeH", "notation": "A star marks an atom that is bound to the rest of the solid, a dot a dangling bond, and (g) one molecule or atom in the gas.", "surface": "Si₀.₅Ge₀.₅(100)-(2×1), with one F on each dimer atom. It was made from the H-ended face, with F in place of each H. The surface had already been through (*Ge)₂(*SiF)GeF + F₂(g) → (*Ge)₂GeF₂ + *SiF₂. Each earlier step gave the lowest such product that a search found, whatever its barrier.", "molecules": ["HF, hydrogen fluoride"], "series": [{"series": "A molecule breaks one of a surface atom's bonds (the proton's relay: none; the surface: Si₀.₅Ge₀.₅(100)-(2×1), with one F on each dimer atom; the site: 1; the bond: to *Ge (a back bond); the atom's end groups: F₂; the atom's bonds to the solid: 2; the earlier steps: 1 × F₂)", "what_changes": "the etchant", "here": "HF"}, {"series": "A molecule breaks one of a surface atom's bonds (the etchant: HF; the proton's relay: none; the atom's end groups: F₂; the atom's bonds to the solid: 2; the earlier steps: 1 × F₂; the kind of bond: one to the solid)", "what_changes": "the surface and its site, and where an atom has unlike bonds the one that breaks", "here": "Si₀.₅Ge₀.₅(100)-(2×1), with one F on each dimer atom; site 1; (*Ge)₂GeF₂; bond to *Ge (a back bond)"}, {"series": "A molecule breaks one of a surface atom's bonds (the etchant: HF; the proton's relay: none; the surface: Si₀.₅Ge₀.₅(100)-(2×1), with one F on each dimer atom; the site: 1; the atom's end groups at first: F; the kind of bond: one to the solid; the earlier steps' gas: F₂)", "what_changes": "the number of earlier steps on that atom, and where an atom has unlike bonds the one that breaks", "here": "1, (*Ge)₂GeF₂, bond to *Ge (a back bond)"}, {"series": "A molecule breaks one of a surface atom's bonds (the etchant: HX; the proton's relay: none; the surface: Si₀.₅Ge₀.₅(100)-(2×1), with one X on each dimer atom; the site: atom 52, (*Ge)₂GeX₂; the bond: to *Ge (a back bond); the atom's end groups: X₂; the atom's bonds to the solid: 2; the earlier steps: 1 × X₂)", "what_changes": "the halogen X", "here": "F"}], "method": {"slab": "The slab was cut from the bulk crystal, with 7 atomic layers and an H-capped back. The lowest 2 layers and their H are held. For this record DFT relaxed all but the 32 held atoms of the slab's 82 (Ge₂₈Si₂₈H₁₆F₁₀), in a periodic cell of 11.07 by 11.07 Å at 90° (1.22 nm²) that is 25 Å high.", "dft": "Plane-wave PAW DFT, with a cutoff of 570 eV (around which the plane waves fade out), a 2×2 mesh of k-points shifted from Γ by 0.5 and 0.5 of a step, Gaussian smearing of 0.01 eV and a dipole correction. Each gas is one molecule in a box, at the same cutoff. Structures were converged on r²SCAN+rVV10's own forces, to 0.03 eV/Å unless a doubt says otherwise, by our optimiser, in which a learned potential only chooses the next point. Each energy is then a single point with a search for lower electronic states, magnetic ones included. The values in HSE06-D3(BJ), rev-vdW-DF2, RPBE and ωB97M-V are such single points on r²SCAN+rVV10's structures, and not those methods' own minima or saddles. RPBE has no dispersion term, so can put a state that dispersion binds, as it does a large adsorbed molecule, far too high. The values on a finer k-mesh are single points on the same structures.", "search": "Paths were searched with the potential PET-MAD (PET-MAD-S 1.6, learned from r²SCAN without spin), with D3(BJ) added. From 2 choices of reacting atoms it relaxed 98 poses with the bonds half made, tried to climb from 4 of them to saddles, and drove the bonds from 10 other starts, and found 14 paths, repeats included. 4 of the lowest paths were then tried in DFT. The record gives one that runs downhill from the gas if there is one, and otherwise the lowest, preferring those without side reactions. Each saddle has a negative curvature in DFT, and was followed down on both sides. A lower path, or another reaction altogether, may exist. Any barrier between the gas and the path's start wasn't searched for in DFT. Beside those counts, a second search from 26 new starts, with another learned potential, offered DFT two further paths. The path that is given came from it. The lowest product was also sought by a second search, from new starts.", "clusters": "A value “on a cluster” is the slab's in ωB97M-V, plus the named method's less ωB97M-V's on H13F3Ge3Si3, which is cut from each structure around the reacting atoms, with H on its 12 cut bonds. A gas is its own cluster. Those runs are the DFT code's, all-electron and scalar-relativistic, with the functionals in x2c-TZVPPall with added diffuse functions, and with no counterpoise correction. CCSD(T) is on restricted Hartree–Fock orbitals, with a frozen core and frozen natural orbitals, in x2c-TZVPPall, and MP2 adds the step to x2c-QZVPPall with diffuse functions, without extrapolating. Whatever the cluster leaves out, such as most of a molecule's binding by dispersion, stays the hybrid's. As a test of the cut, the change from r²SCAN+rVV10 to ωB97M-V in the barrier differs by 0.02 eV between cluster and slab, or 1% of that value.", "zero_point_terms": "They are harmonic, from the vibrations of 10 atoms at and around the reacting bonds, with all the others held.", "warnings": "The optimiser's points go through the program's interface for dynamics, which can warn of a trajectory's energy whenever the search jumps to an unrelated structure. A real change of electronic state at a given structure shows against its single point, and is then listed as a doubt."}, "known_errors": ["Where 17 saddles from the same search were set against experiments, mostly for small molecules on silicon and metals, r²SCAN+rVV10's energy from the gas was off by 0.38 eV on average (70% of their mean size), and too low in 16. Against seven measured activation energies of eliminations from silanes, halodisilanes and germanes in the gas, r²SCAN+rVV10 with zero-point terms was off by 0.18 eV on average (8%), and missed our mark on the changes between like reactions (0.28 eV off, or about 100% of their mean size). On those molecules ωB97M-V (7%) and CCSD(T) (5%) met our marks. The highest step of one atom's removal didn't predict the measured activation energies of eight whole etches of Si and SiO₂, and missed our mark. Three of those, all by halogens or their atoms, had a stage for which no path to a stable product was found, and the other five were off by 0.8 eV on average (about 80%).", "In a random 44 steps with a whole barrier, a harder search from another seed moved that by a mean 0.04 eV (3%), and lowered no highest saddle by over 0.05 eV, but in two it found only a barrier 0.3 or 0.5 eV (5 or 48%) higher. Of eight with a partial or stray path, it lowered one by 1.05 eV (75% of those barriers' mean). Of 11 with no barrier, it gave a saddle in one. ", "Energies are electronic ones, extrapolated to no smearing, with no zero-point, thermal or entropy terms and no spin–orbit coupling. They hold for this slab and coverage, and the slab's size wasn't varied for this case.", "A surface that earlier steps prepared may not be in its lowest form. "], "doubts": ["The alloy is one random arrangement, with each layer half Ge and every dimer Si–Ge, whereas Ge gathers at a real face."], "reacting_bonds": {"mechanism_searched": "The reacting Ge atom gains F, and the Ge atom from which it parts gains H.", "site_and_mechanism": "directly", "bonds_to_form": ["Ge52–F83", "Ge45–H84"], "bonds_to_break": ["F83–H84", "Ge52–Ge45"]}, "outcome": "One saddle was found on the path.", "values": [{"quantity": "barrier", "definition": "The energy of the saddle less that of the path's start.", "eV": {"r²SCAN+rVV10": 1.85, "CCSD(T) on a cluster": 2.23, "HSE06-D3(BJ)": 1.98, "rev-vdW-DF2": 1.76, "RPBE": 1.63, "ωB97M-V": 2.12, "r²SCAN+rVV10 on a finer k-mesh": 1.85}, "agreement": "The slab's 4 methods with dispersion span 0.36 eV, or 19% of r²SCAN+rVV10's value.", "zero_point_term_to_add_eV": {"r²SCAN+rVV10": -0.11}}, {"quantity": "saddle's energy from the gas", "definition": "The energy of the saddle less that of the reactants apart. It's negative where the saddle lies below the gas's level.", "eV": {"r²SCAN+rVV10": 1.29, "CCSD(T) on a cluster": 1.72, "HSE06-D3(BJ)": 1.54, "rev-vdW-DF2": 1.3, "RPBE": 1.58, "ωB97M-V": 1.58, "r²SCAN+rVV10 on a finer k-mesh": 1.29}, "agreement": "The slab's 4 methods with dispersion agree on the sign, and span 0.29 eV, or 22% of r²SCAN+rVV10's value. RPBE, without dispersion, has the same sign as r²SCAN+rVV10.", "zero_point_term_to_add_eV": {"r²SCAN+rVV10": -0.04}}, {"quantity": "reverse barrier", "definition": "The energy of the saddle less that of the path's end.", "eV": {"r²SCAN+rVV10": 1.4, "CCSD(T) on a cluster": 1.72, "HSE06-D3(BJ)": 1.42, "rev-vdW-DF2": 1.26, "RPBE": 1.24, "ωB97M-V": 1.65, "r²SCAN+rVV10 on a finer k-mesh": 1.39}, "agreement": "The slab's 4 methods with dispersion span 0.39 eV, or 28% of r²SCAN+rVV10's value.", "zero_point_term_to_add_eV": {"r²SCAN+rVV10": -0.05}}, {"quantity": "adsorption energy", "definition": "The energy of the path's start less that of the reactants apart. It's negative where the gas binds, before it reacts. Only places near the reacting sites were searched.", "eV": {"r²SCAN+rVV10": -0.56, "CCSD(T) on a cluster": -0.5, "HSE06-D3(BJ)": -0.43, "rev-vdW-DF2": -0.46, "RPBE": -0.05, "ωB97M-V": -0.55, "r²SCAN+rVV10 on a finer k-mesh": -0.56}, "agreement": "The slab's 4 methods with dispersion agree on the sign, and span 0.13 eV, or 23% of r²SCAN+rVV10's value. RPBE, without dispersion, has the same sign as r²SCAN+rVV10.", "zero_point_term_to_add_eV": {"r²SCAN+rVV10": 0.08}}, {"quantity": "reaction energy", "definition": "The energy of the path's end less that of the reactants apart. It's negative where the step releases energy. The product is the minimum in which this path ends, and may not be the lowest.", "eV": {"r²SCAN+rVV10": -0.11, "CCSD(T) on a cluster": 0.01, "HSE06-D3(BJ)": 0.13, "rev-vdW-DF2": 0.03, "RPBE": 0.34, "ωB97M-V": -0.07, "r²SCAN+rVV10 on a finer k-mesh": -0.11}, "agreement": "The slab's 4 methods with dispersion disagree on the sign, and span 0.24 eV, or 218% of r²SCAN+rVV10's value. RPBE, without dispersion, has the opposite sign to r²SCAN+rVV10.", "zero_point_term_to_add_eV": {"r²SCAN+rVV10": 0.01}}], "rate_constants": {"about": "log₁₀ of rates in s⁻¹ over one saddle at one site, by harmonic transition-state theory. Each takes its method's energies, and r²SCAN+rVV10's quantum vibrations of the atoms that the zero-point terms cover, with those under 50 cm⁻¹ raised to that. The spread is that of the methods with dispersion. It isn't the whole error, since tunnelling, other paths, anharmonic motion and the other atoms' entropy are left out. None is given where a barrier is too low for the theory, or from a molecule that the method binds by under 3kT. They haven't been checked against measurements, and aren't rates of growth or etching.", "tables": [{"of": "From the gas over the saddle. It's for a free site and an ideal gas at 1 Torr, and holds while adsorbed molecules mostly desorb again. None is given where they would mostly fill the site.", "rates": [{"celsius": 25, "log10_per_second": {"r²SCAN+rVV10": -17.9, "CCSD(T) on a cluster": -25.2, "HSE06-D3(BJ)": -22.2, "rev-vdW-DF2": -18.0, "RPBE": -22.8, "ωB97M-V": -22.7}, "spread_in_decades": 7.3}, {"celsius": 250, "log10_per_second": {"r²SCAN+rVV10": -9.0, "CCSD(T) on a cluster": -13.1, "HSE06-D3(BJ)": -11.4, "rev-vdW-DF2": -9.0, "RPBE": -11.7, "ωB97M-V": -11.7}, "spread_in_decades": 4.1}, {"celsius": 600, "log10_per_second": {"r²SCAN+rVV10": -4.1, "CCSD(T) on a cluster": -6.6, "HSE06-D3(BJ)": -5.6, "rev-vdW-DF2": -4.1, "RPBE": -5.8, "ωB97M-V": -5.7}, "spread_in_decades": 2.5}]}, {"of": "From the path's start over the saddle. The molecule can desorb instead, so this doesn't rank gases by how readily they react.", "rates": [{"celsius": 25, "log10_per_second": {"r²SCAN+rVV10": -16.8, "CCSD(T) on a cluster": -23.1, "HSE06-D3(BJ)": -18.9, "rev-vdW-DF2": -15.2, "RPBE": null, "ωB97M-V": -21.4}, "spread_in_decades": 7.9}, {"celsius": 250, "log10_per_second": {"r²SCAN+rVV10": -4.1, "CCSD(T) on a cluster": -7.7, "HSE06-D3(BJ)": -5.3, "rev-vdW-DF2": -3.2, "RPBE": null, "ωB97M-V": -6.7}, "spread_in_decades": 4.5}, {"celsius": 600, "log10_per_second": {"r²SCAN+rVV10": 2.6, "CCSD(T) on a cluster": 0.4, "HSE06-D3(BJ)": 1.9, "rev-vdW-DF2": 3.1, "RPBE": null, "ωB97M-V": 1.0}, "spread_in_decades": 2.7}]}, {"of": "Backwards from the path's end over the saddle.", "rates": [{"celsius": 25, "log10_per_second": {"r²SCAN+rVV10": -10.3, "CCSD(T) on a cluster": -15.6, "HSE06-D3(BJ)": -10.6, "rev-vdW-DF2": -8.0, "RPBE": -7.5, "ωB97M-V": -14.5}, "spread_in_decades": 7.6}, {"celsius": 250, "log10_per_second": {"r²SCAN+rVV10": -0.3, "CCSD(T) on a cluster": -3.4, "HSE06-D3(BJ)": -0.5, "rev-vdW-DF2": 1.0, "RPBE": 1.2, "ωB97M-V": -2.7}, "spread_in_decades": 4.4}, {"celsius": 600, "log10_per_second": {"r²SCAN+rVV10": 5.0, "CCSD(T) on a cluster": 3.1, "HSE06-D3(BJ)": 4.9, "rev-vdW-DF2": 5.8, "RPBE": 5.9, "ωB97M-V": 3.5}, "spread_in_decades": 2.7}]}]}, "notes": ["A separate search over sites and conformers found no product of this equation alone that lies more than 0.05 eV below this path's.", "HSE06-D3(BJ)'s values are less sure, since the program warned of the saddle (dispersion reference change)."], "states": {"about": "All of these are r²SCAN+rVV10's, unless a key names another method. An atom's number is its place in the cell, and a bonded neighbour is any atom within about 1.3 times the sum of the covalent radii, which at a saddle can be a mere contact. Energies count from the surface before the step, with any arriving gas far away. An imaginary wavenumber is from DFT's curvature along a direction that the optimiser's model gave, so its size is a lower limit. Stiff vibrations are the harmonic ones above 1300 cm⁻¹, of the atoms around the reacting bonds alone. Bader's charges are left out where their basins were doubtful, and on a slab with covalent bonds between like atoms, where their signs can mislead. Löwdin's are on another scale, and are too positive by the electrons that their orbitals miss, as their mean shows. A slab's gap and edges are those of the whole thin slab at its k-points, surface states and underside included, so they aren't the material's own. Those points omit Γ, so they can overstate even the slab's gap, and serve only to compare states. Where a molecule has no bound empty level, its LUMO is a state of its box. The dipole is the whole cell's, and is positive where its positive end is on top.", "in_order": [{"state": "the surface before the step", "is": "a minimum", "lengths_Å": {"Ge52–Ge45": 2.44}, "bonded_neighbours_Å": {"Ge45": "Si53 2.38, Si37 2.41, Si40 2.43, Ge52 2.44", "Ge52": "F81 1.72, F76 1.77, Ge44 2.43, Ge45 2.44"}, "loewdin_charges_e": {"Ge45": -0.16, "Ge52": 1.08, "mean of all atoms": 0.04}, "gap_eV": {"r²SCAN+rVV10": 1.47, "HSE06-D3(BJ)": 1.89}, "band_edges_from_the_vacuum_eV": {"r²SCAN+rVV10": {"highest_filled": -7.02, "lowest_empty": -5.55}, "HSE06-D3(BJ)": {"highest_filled": -7.37, "lowest_empty": -5.48}}, "dipole_e_Å": -1.4}, {"state": "the arriving gas", "is": "a molecule of HF", "lengths_Å": {"F83–H84": 0.92}, "stiff_vibrations_per_cm": [4095], "bonded_neighbours_Å": {"F83": "H84 0.92", "H84": "F83 0.92"}, "loewdin_charges_e": {"F83": -0.46, "H84": 0.53, "mean of all atoms": 0.04}, "homo_lumo_gap_eV": {"r²SCAN+rVV10": 9.73, "HSE06-D3(BJ)": 10.74}}, {"state": "the path's start", "is": "a minimum", "energy_eV": -0.56, "lengths_Å": {"Ge52–F83": 3.25, "Ge45–H84": 3.93, "F83–H84": 0.95, "Ge52–Ge45": 2.44}, "stiff_vibrations_per_cm": [3554], "bonded_neighbours_Å": {"Ge45": "Si53 2.39, Si37 2.42, Si40 2.44, Ge52 2.44", "Ge52": "F81 1.72, F76 1.77, Ge44 2.43, Ge45 2.44", "F83": "H84 0.95", "H84": "F83 0.95"}, "loewdin_charges_e": {"Ge45": -0.12, "Ge52": 1.08, "F83": -0.47, "H84": 0.49, "mean of all atoms": 0.04}, "gap_eV": {"r²SCAN+rVV10": 1.47, "HSE06-D3(BJ)": 1.89}, "dipole_e_Å": -1.28}, {"state": "the saddle", "is": "a saddle", "energy_eV": 1.29, "lengths_Å": {"Ge52–F83": 1.94, "Ge45–H84": 1.92, "F83–H84": 1.07, "Ge52–Ge45": 3.28}, "angles_deg": {"H84–F83–Ge52": 91, "Ge45–Ge52–F83": 63, "F83–H84–Ge45": 165, "Ge52–Ge45–H84": 41}, "imaginary_wavenumber_per_cm": 306, "stiff_vibrations_per_cm": [1638], "bonded_neighbours_Å": {"Ge45": "H84 1.92, Si53 2.39, Si37 2.40, Si40 2.42", "Ge52": "F81 1.72, F76 1.73, F83 1.94, Ge44 2.45", "F83": "H84 1.07, Ge52 1.94", "H84": "F83 1.07, Ge45 1.92"}, "loewdin_charges_e": {"Ge45": -0.34, "Ge52": 1.32, "F83": -0.34, "H84": 0.34, "mean of all atoms": 0.04}, "gap_eV": {"r²SCAN+rVV10": 1.24, "HSE06-D3(BJ)": 1.63}, "dipole_e_Å": -1.38}, {"state": "the path's end", "is": "a minimum", "energy_eV": -0.11, "lengths_Å": {"Ge52–F83": 1.75, "Ge45–H84": 1.53, "F83–H84": 2.44, "Ge52–Ge45": 3.72}, "stiff_vibrations_per_cm": [2062], "bonded_neighbours_Å": {"Ge45": "H84 1.53, Si53 2.37, Si37 2.39, Si40 2.42", "Ge52": "F81 1.70, F76 1.73, F83 1.75, Ge44 2.43", "F83": "Ge52 1.75", "H84": "Ge45 1.53"}, "loewdin_charges_e": {"Ge45": 0.01, "Ge52": 1.46, "F83": -0.48, "H84": -0.05, "mean of all atoms": 0.04}, "gap_eV": {"r²SCAN+rVV10": 1.61, "HSE06-D3(BJ)": 2.03}, "dipole_e_Å": -1.46}]}, "structures": {"about": "Positions in Å of the reacting groups and the atoms that hold them, with the vacuum along +z. The minima and saddles are r²SCAN+rVV10's. The slab is periodic in its plane, so two bonded atoms may be printed a cell apart.", "the path's start": "Si37 8.25 5.51 12.43; Si40 11.12 2.79 12.56; Ge44 6.81 1.36 13.93; Ge45 9.72 4.27 13.90; Ge52 8.48 2.61 15.19; Si53 10.54 6.09 15.21; F76 9.65 1.28 15.28; F81 8.25 2.87 16.87; F83 11.54 3.26 16.07; H84 12.29 3.03 16.59", "the saddle": "Si37 8.27 5.48 12.46; Si40 11.09 2.80 12.56; Ge44 6.71 1.27 13.85; Ge45 9.60 4.12 13.93; Ge52 7.87 2.09 15.84; Si53 10.55 6.01 15.06; F76 9.02 0.82 16.13; F81 6.81 2.05 17.19; F83 8.98 3.39 16.74; H84 9.32 3.78 15.80", "the path's end": "Si37 8.28 5.58 12.35; Si40 11.09 2.76 12.55; Ge44 6.77 1.26 13.91; Ge45 9.65 4.26 13.78; Ge52 8.22 1.53 15.85; Si53 10.51 6.00 15.16; F76 8.33 -0.13 16.37; F81 7.95 2.45 17.26; F83 9.92 1.79 15.51; H84 8.53 3.54 14.53"}, "run_times": ["r²SCAN+rVV10 relaxation, with the learned potential PET-MAD choosing the steps, 10 runs (80 to 84 atoms): 39 to 155 s each on 16 vCPUs (AMD EPYC, Intel Xeon).", "r²SCAN+rVV10 single point, with a search for lower electronic states, 14 runs (80 to 84 atoms): 64 to 374 s each on 16 vCPUs (AMD EPYC).", "search for the lowest product with the learned potential PET-MAD and D3(BJ), 2 runs (82 to 84 atoms): 302 to 400 s each on 16 vCPUs (AMD EPYC).", "r²SCAN+rVV10 relaxation of a molecule in the DFT code, with the learned potential PET-MAD choosing the steps, 2 runs (2 atoms): 11 to 16 s each on 8 vCPUs (AMD EPYC).", "r²SCAN+rVV10 single point of a molecule in the DFT code, with a search for lower electronic states, 3 runs (2 atoms): 13 to 18 s each on 8 vCPUs (AMD EPYC).", "relaxations with the learned potential PET-MAD and D3(BJ) (82 atoms): 154 s on 8 vCPUs (AMD EPYC).", "search for the step's paths with the learned potential PET-MAD and D3(BJ) (84 atoms): 629 s on 16 vCPUs (AMD EPYC).", "starts for a second search with the learned potential PET-MAD and D3(BJ) (84 atoms): 227 s on 8 vCPUs (AMD EPYC).", "searches for saddles and their ends with a learned potential, and not DFT (84 atoms): 62 s on one shared H100.", "single points on a second search's paths with the learned potential PET-MAD and D3(BJ) (84 atoms): 73 s on 4 vCPUs (AMD EPYC).", "r²SCAN+rVV10 search for saddles and their ends in the DFT code, with the learned potential PET-MAD choosing the steps (84 atoms): 1,229 s on 16 vCPUs (AMD EPYC).", "first guesses at the step's saddles with the learned potential PET-MAD and D3(BJ) (84 atoms): 238 s on 16 vCPUs (AMD EPYC).", "relaxations with a learned potential, and not DFT (84 atoms): 35 s on one shared H100.", "checks of the proposed structures with the learned potential PET-MAD and D3(BJ) (84 atoms): 13 s on 8 vCPUs (AMD EPYC).", "rev-vdW-DF2 single point of a molecule in the DFT code, with a search for lower electronic states (2 atoms): 9 s on 8 vCPUs (AMD EPYC).", "RPBE single point of a molecule in the DFT code, with a search for lower electronic states (2 atoms): 6 s on 8 vCPUs (AMD EPYC).", "HSE06-D3(BJ) single point of a molecule in the DFT code, with a search for lower electronic states (2 atoms): 12 s on 8 vCPUs (AMD EPYC).", "ωB97M-V single point of a molecule in the DFT code, with a search for lower electronic states (2 atoms): 30 s on 8 vCPUs (AMD EPYC).", "rev-vdW-DF2 single point, with a search for lower electronic states (82 atoms): 91 s on 16 vCPUs (AMD EPYC).", "RPBE single point, with a search for lower electronic states (82 atoms): 109 s on 16 vCPUs (Intel Xeon).", "HSE06-D3(BJ) single point, with a search for lower electronic states (82 atoms): 20 s on one H200.", "ωB97M-V single point, with a search for lower electronic states (82 atoms): 54 s on one H200.", "rev-vdW-DF2 single points on 3 structures in the DFT code, with a search for lower electronic states (84 atoms): 317 s on 16 vCPUs (AMD EPYC).", "RPBE single points on 3 structures in the DFT code, with a search for lower electronic states (84 atoms): 216 s on 16 vCPUs (AMD EPYC).", "HSE06-D3(BJ) single points on 3 structures in the DFT code, with a search for lower electronic states (84 atoms): 72 s on one H200.", "ωB97M-V single points on 3 structures in the DFT code, with a search for lower electronic states (84 atoms): 185 s on one H200.", "r²SCAN+rVV10 single points on 3 structures in the DFT code, with a search for lower electronic states (84 atoms): 887 s on 16 vCPUs (AMD EPYC).", "r²SCAN+rVV10 force constants by finite differences in the DFT code, 4 runs (82 to 84 atoms): 623 to 1,077 s each on 16 vCPUs (AMD EPYC, Intel Xeon).", "r²SCAN+rVV10 force constants by finite differences in the DFT code (2 atoms): 25 s on 8 vCPUs (AMD EPYC).", "single points of a molecule or a capped cluster in HSE06-D3(BJ), ωB97M-V, r²SCAN+rVV10, in a triple-zeta basis, in the DFT code, 5 runs (2 to 22 atoms): 3 to 55 s each on 8 vCPUs (AMD EPYC).", "CCSD(T) of a molecule or a capped cluster in a triple-zeta basis, with MP2 in a quadruple-zeta one, in the DFT code, 4 runs (20 to 22 atoms): 75 to 107 s each on 32 vCPUs (AMD EPYC, Intel Xeon).", "CCSD(T) of a molecule or a capped cluster in a triple-zeta basis, with MP2 in a quadruple-zeta one, in the DFT code (2 atoms): 4 s on 8 vCPUs (AMD EPYC)."]}